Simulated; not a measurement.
{"formula": "ZrRhPd", "space_group": "Cmmm", "property": "Bader charges", "method": {"name": "r²SCAN, with Bader's analysis of the density", "program": "our DFT code", "known_error": "In our tests on over 100 crystals, our DFT code's and VASP's mean charges of an element differed by 0.01 e in the median, and by about 0.3 e at most, in perchlorates, where our DFT code's match a calculation with all the electrons."}, "notes": ["Sites are numbered by element in the order of the structure's list, and are given only where an element's atoms differ by 0.05 e or more.", "A Bader charge is not an oxidation state: in a salt it's usually smaller, and in an alloy it also counts how the atoms share the space.", "Our own script averages the atoms' charges, and gives any maximum of the density on a bond between two like atoms of a non-metal or metalloid to those atoms.", "Electrons between the atoms, as in an electride, count as an atom's unless the density has a maximum there."], "structure": {"cell": {"a": 4.01, "b": 12.913, "c": 3.782}, "sites": [["Zr", "4i", 0, 0.3449, 0], ["Rh", "4j", 0, 0.1665, 0.5], ["Pd", "2a", 0, 0, 0], ["Pd", "2c", 0.5, 0, 0.5]], "relaxed_in": "r²SCAN", "starting_structure": "a calculated one from the Alexandria database"}, "values": {"mean_charges_e": {"Zr": 1.69, "Rh": -1.08, "Pd": -0.62}, "charges_of_unlike_sites_e": {"Pd1": -0.58, "Pd2": -0.65}, "mean_basin_volumes_Å3": {"Zr": 12.7, "Rh": 19.4, "Pd": 16.8}}, "ground_state": {"method": "r²SCAN", "program": "our DFT code", "energy_above_hull_meV_per_atom": 27, "magnetic_order": "none"}, "run_times": {"this_property": ["Our DFT code, r²SCAN single point with Bader charges (6 atoms, 864 k-points): 23 s on 4 vCPUs (AMD EPYC)."]}}